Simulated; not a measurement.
{"formula": "Y2V2O7", "space_group": "P-1", "property": "surface energy and band edges", "of": {"face": "(0 1 0)", "termination": "O, with O at 0.40 Å and YV at 0.53 Å beneath it as cut"}, "method": {"name": "r²SCAN+U (U = 1 eV on V) on a slab, with HSE06 for the band edges that are marked so", "program": "dft", "known_error": "Magnets with a gap are untested, and on ten faces of other crystals ionisation energies were on average 0.8 eV too low in r²SCAN and 0.4 eV off in HSE06, and up to 1.7 and 1.1 too low. No slab in those tests had a U."}, "notes": ["The slab was started in the crystal's magnetic order, and no other was tried at the face.", "The moments are sizes, for each element's outermost atoms, however deep those lie. Each is within a sphere whose radius is about 0.4 of its atom's shortest bond, so a change in that bond at the face changes the value by that alone.", "The cut breaks 4.3 V–O (1.90 Å) and 4.3 Y–O (2.28 Å) bonds per nm², for the two new faces together.", "The slab is bare and stoichiometric. A learned potential (PET-OMat) chose its cut and starting positions, from which r²SCAN+U relaxed it, with its middle held. A reconstruction may have been missed.", "The remaining notes are on the crystal's structure and ground state.", "In our tests on oxides, the gap in r²SCAN with a U missed measured ones by 0.5 eV on average, and was about as often too wide as too narrow.", "r²SCAN+U can choose the wrong magnetic order, or give one to a crystal that really has none.", "With a U, an order of the d orbitals can distort a crystal far more than it really does."], "caution": "Some of these results are doubtful; see the notes after them.", "values": {"surface_energy_J_per_m2": 0.92, "ionisation_energy_eV": 3.9, "electron_affinity_eV": 3.13, "ionisation_energy_hse06_eV": 4.4, "electron_affinity_hse06_eV": 2.77, "gap_at_face_eV": 0.77, "tensile_surface_stress_averaged_over_directions_N_per_m": 0.1, "outer_atoms_move_out_from_slab_middle_A": {"O": -0.07}, "moment_within_spheres_of_topmost_atoms_μB": {"V": 1.3}, "their_moment_within_spheres_in_the_crystal_μB": {"V": 1.29}}, "structure": {"cell": {"a": 5.787, "b": 7.261, "c": 8.158, "alpha": 82.98, "beta": 81.17, "gamma": 71.27}, "sites": [["Y", "2i", 0.1805, 0.3525, 0.3456], ["Y", "2i", 0.2016, 0.8407, 0.8437], ["V", "2i", 0.2325, 0.8354, 0.4417], ["V", "2i", 0.2865, 0.3072, 0.8994], ["O", "2i", 0.0521, 0.0851, 0.3514], ["O", "2i", 0.0947, 0.6436, 0.4252], ["O", "2i", 0.1118, 0.1436, 0.9347], ["O", "2i", 0.1259, 0.5468, 0.835], ["O", "2i", 0.4163, 0.3035, 0.08], ["O", "2i", 0.4439, 0.7974, 0.6032], ["O", "2i", 0.483, 0.7788, 0.2488]], "relaxed_in": "r²SCAN+U (U = 1 eV on V)", "starting_structure": "a calculated one from the Materials Project", "slab": {"atoms": 132, "thickness_A": 20.6, "surface_cell": {"a": 5.79, "b": 16.32, "gamma": 98.8}}}, "ground_state": {"method": "r²SCAN+U", "program": "dft", "energy_above_hull_meV_per_atom": 79, "magnetic_order": "ferromagnetic", "kind_of_order_is_decided_in_this_method": false}, "notes_on_the_results": {"notes": ["In HSE06 the crystal and the slab may have their open shells in different states, so its band edges are less sure.", "The surface stress isn't converged with thickness: a thinner slab gives 0.3 N/m.", "In the slab's middle, the orbitals that have a U started from the crystal's own filling. Near its faces they went on from a thinner slab's, which had started from that too. The free atoms were slightly shaken. Some or all of the outer V ions ended in another filling than the crystal's. The outer ions' other fillings weren't searched, and one may lie lower.", "Another cut of this face gives 1.02 J/m².", "The remaining notes are on the crystal's structure and ground state.", "The crystal's relaxation began in space group C2/m with 11 atoms in the primitive cell, and didn't keep that symmetry.", "Another structure of this formula, one from the Materials Project in space group Fd-3m, lies 39 meV per atom below the crystal.", "The magnetic order is undecided, since an order that lay near or below parallel spins in rougher runs has no final run on this structure."]}, "run_times": {"this_property": ["The learned potential PET-OMat, first guess at the structure, which DFT may not use (44 atoms): 11 s on 4 vCPUs (Intel Xeon).", "The learned potential PET-OMat, screening and relaxations of candidate slabs, 4 runs: from 2.5 min (at most 96 atoms, 1 face) to 15 min (at most 200 atoms, 10 faces) on 16 vCPUs, summing to 33 min.", "r²SCAN+U relaxation in a fixed cell, 12 runs (spin-polarised): from 1.9 min (44 atoms, 16 k-points, cell with vacuum, 8 steps) to 15 min (176 atoms, 4 k-points, cell with vacuum, 7 steps) on 16 vCPUs (AMD EPYC), summing to 84 min.", "r²SCAN+U single point, 17 runs (spin-polarised): from 47 s (88 atoms, 3 k-points, cell with vacuum) to 15 min (176 atoms, 15 k-points, cell with vacuum) on 16 vCPUs, summing to 62 min.", "r²SCAN+U single point with band energies, 5 runs (spin-polarised): from 15 s (22 atoms, 24 k-points, bands at 1 k-point) to 24 min (176 atoms, 10 k-points, bands at 14 k-points, cell with vacuum) on 16 vCPUs, summing to 53 min.", "HSE06 single point with band energies (22 atoms, 24 k-points, bands at 4 k-points, spin-polarised): 76 s on 16 vCPUs (AMD EPYC).", "HSE06 single point, 3 runs (3 k-points, spin-polarised, cell with vacuum): from 2.8 h (88 atoms) to 9.0 h (132 atoms) on 32 vCPUs, summing to 16 h.", "Together these used 559 vCPU-hours.", "These runs were for 5 cuts of its faces together."]}}